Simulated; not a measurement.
{"material": "Au(001) on TiO₂(110) (rutile structure)", "family": "metal films on oxides and halides", "design": {"metal": "Au(001)", "substrate": "TiO2(110)"}, "interface": "Au(001) on TiO₂(110) (rutile structure)", "metal_structure": "fcc", "model": "A clean film on a clean face, at 0 K. It is strained to a common cell with at least six of its atoms to a layer, and never to a smaller one or a multiple of that, even where the two lattices match, so it usually meets the face at many different sites. The work of adhesion is the work to part them, or twice the metal's surface energy if that is less. The contact angle follows from it by the Young–Dupré equation.", "method": "r²SCAN+rVV10 with PAW, in the DFT code. The film was then moved to slabs of six and of seven layers, relaxed beforehand in the face's smallest cell. The work to part is the mean on those two, and the DFT structure and the distances are on seven layers. The ceramic's surface energy is the mean for slabs of six and of seven layers, which give 0.87 and 0.96 J/m², by r²SCAN+rVV10, with its own PAW datasets and a smooth cutoff centred on 540 eV. Those two had every atom free, 0.05 eV of smearing and a dipole correction. Each material's crystal, the ceramic's surface energy, the metal's and an insulator's band edges were calculated once beforehand, and aren't among this design's timed runs. The crystals and edges are from the DFT code, and a surface energy whose method isn't given above is from the DFT code.", "check_against_measurements": {"summary": "The work of adhesion was compared with published wetting, mostly read at second hand (Harding 1970, Ogino 1973, Li 1992, Gladkikh 2015, and others). Nearly all is of liquid drops, whose works were divided by 0.78, the median ratio of the liquids' measured tensions to the calculated surface energies. On 46 pairs, changes were 0.73 J/m² off, against 0.84 for predicting none, but changes of substrate alone were no better than predicting none, and Fe, Co and Ni on silica came out about 1 J/m² too low. So the least change is supported only for a change of metal. A single contact angle, fitted to all pairs, does better, at 0.60. Pairs that reacted in the laboratory were left out, though some are allowed here, such as Ti on MgO. The angle was not scored, and the height and the barrier are unchecked. Three pairs that were found later, on Y₂O₃ and BaTiO₃, were missed by 0.4 to 0.6 J/m², and leave those figures nearly as they are. Only 16 of the listed crystals were compared, so the rest are unchecked, as are films of Sb, Bi and compounds.", "properties": {"work of adhesion": {"bar": "missed, with an error in a change of 0.73 J/m² where at most 0.45 was allowed, and 73% of signs right where 80% were needed", "least_change_taken_as_resolved": "0.8 J/m²"}}, "failed": {"a work of adhesion's change between two substrates": "an error in a change of 0.68 J/m², against a bar of 0.45 and 0.60 for predicting no change"}}, "warnings": ["There is no Hubbard U, and no spin unless the metal is a magnet, so electrons that pass to the oxide's cations are poorly described."], "caution": "Some of these results are doubtful; see the notes after them.", "work_of_adhesion_J_per_m2": 0.61, "work_to_part_J_per_m2": 0.61, "work_to_part_before_sides_relax_J_per_m2": null, "work_to_part_by_PET_MAD_J_per_m2": null, "given_back_as_sides_relax_J_per_m2": null, "contact_angle_degrees": 124, "metal_surface_energy_J_per_m2": 1.39, "ceramic_surface_energy_mean_of_both_faces_J_per_m2": 0.91, "first_layer_above_highest_ceramic_atom_angstrom": 1.99, "first_layer_to_nearest_ceramic_atom": {"Au–O": {"least_angstrom": 2.35, "mean_angstrom": 2.8, "film_atoms": 9, "film_atoms_near_the_least": 4, "near_means_within_angstrom": 0.35}, "Au–Ti": {"least_angstrom": 3.32, "mean_angstrom": 3.48, "film_atoms": 9, "film_atoms_near_the_least": 9, "near_means_within_angstrom": 0.35}}, "in_the_top_angstrom_of_a_cell_of_the_bare_face": "1 O", "area_angstrom2": 76.5, "film_principal_strains": [0.0539, -0.0401], "angle_as_laid_between_film_shortest_in_plane_bond_and_face_shortest_repeat_degrees": 47.7, "k_mesh": [3, 3, 1], "electron_barrier_with_HSE06_edges_eV": null, "ceramic_HSE06_gap_on_its_mesh_eV": 3.39, "barrier_range_over_the_middle_atoms_eV": null, "barrier_definition": "The bulk's HSE06 conduction edge, lined up on the electrostatic potential at the slab's middle atoms, less the slab's r²SCAN+rVV10 Fermi level. The range is the span of those atoms' line-ups. That span is between single sites of a thin, relaxed slab, and isn't the mean's error. In 173 test designs the innermost atoms alone moved the mean by at most about 0.25 eV.", "bulk_HSE06_and_r2SCAN_edges_seconds_on_16_CPUs": 7, "structure_relaxed_by_PET_MAD": {"cell_angstrom": [[-6.482, 5.904, 0.0], [-6.482, -5.904, 0.0], [0.0, 0.0, 28.234]], "elements": ["O", "O", "O", "O", "Ti", "Ti", "Ti", "Ti", "Ti", "Ti", "Ti", "Ti", "O", "O", "O", "O", "O", "O", "O", "O", "O", "O", "O", "O", "O", "O", "O", "O", "Ti", "Ti", "Ti", "Ti", "Ti", "Ti", "Ti", "Ti", "O", "O", "O", "O", "O", "O", "O", "O", "O", "O", "O", "O", "O", "O", "O", "O", "Ti", "Ti", "Ti", "Ti", "Ti", "Ti", "Ti", "Ti", "O", "O", "O", "O", "O", "O", "O", "O", "O", "O", "O", "O", "Au", "Au", "Au", "Au", "Au", "Au", "Au", "Au", "Au", "Au", "Au", "Au", "Au", "Au", "Au", "Au", "Au", "Au", "Au", "Au", "Au", "Au", "Au", "Au", "Au", "Au", "Au", "Au", "Au", "Au", "Au", "Au", "Au", "Au", "Au", "Au"], "positions_angstrom": [[-9.721, -2.942, 5.5], [-3.239, 0.01, 5.5], [-9.721, 0.01, 5.5], [-3.239, -2.942, 5.5], [-6.48, -2.95, 6.844], [-6.48, -5.902, 6.844], [-6.48, 0.002, 6.844], [-6.48, 2.954, 6.844], [-9.721, -1.46, 6.58], [-3.239, 1.492, 6.58], [-9.721, 1.492, 6.58], [-3.239, -1.46, 6.58], [-5.279, 4.436, 6.556], [-5.279, 1.484, 6.556], [-5.279, -4.42, 6.556], [-5.279, -1.468, 6.556], [-7.681, -1.468, 6.554], [-7.681, -4.42, 6.554], [-7.681, 1.484, 6.554], [-7.681, 4.436, 6.554], [-9.721, -2.95, 8.021], [-3.239, 0.001, 8.021], [-9.721, 0.001, 8.021], [-9.721, 2.953, 8.021], [-6.482, -2.95, 8.69], [-6.482, -5.902, 8.69], [-6.482, 0.002, 8.69], [-6.482, 2.953, 8.69], [-3.241, 2.952, 9.963], [-3.241, -0.0, 9.963], [-9.723, -0.0, 9.963], [-3.241, -2.952, 9.963], [-6.482, -1.476, 9.963], [-6.482, -4.428, 9.963], [-6.482, 1.476, 9.963], [-6.482, 4.428, 9.963], [-8.454, -1.476, 9.963], [-1.972, 1.476, 9.963], [-8.454, 1.476, 9.963], [-1.972, -1.476, 9.963], [-10.991, -1.476, 9.963], [-4.509, 1.476, 9.963], [-10.991, 1.476, 9.963], [-4.509, -1.476, 9.963], [-6.481, -2.951, 11.262], [-6.481, -5.906, 11.263], [-6.481, 0.002, 11.268], [-6.481, 2.95, 11.269], [-3.251, 2.946, 11.98], [-3.247, -0.001, 11.979], [-9.717, -0.001, 11.979], [-9.714, 2.946, 11.98], [-6.482, -2.95, 13.104], [-6.482, -5.9, 13.106], [-6.482, 0.002, 13.122], [-6.482, 2.955, 13.124], [-9.724, -1.446, 13.313], [-3.242, 1.503, 13.311], [-9.723, 1.503, 13.312], [-3.241, -1.447, 13.312], [-5.26, 4.426, 13.373], [-5.257, 1.477, 13.392], [-5.264, -4.426, 13.361], [-5.261, -1.471, 13.367], [-7.702, -1.472, 13.367], [-7.699, -4.427, 13.361], [-7.706, 1.477, 13.392], [-7.703, 4.426, 13.373], [-9.667, -2.947, 14.507], [-3.198, 0.002, 14.509], [-9.763, 0.002, 14.509], [-3.294, -2.947, 14.506], [-12.963, 1.365, 16.491], [-10.88, 3.33, 16.535], [-15.048, -0.583, 16.545], [-10.881, -0.584, 16.549], [-8.523, 1.368, 16.613], [-12.965, -2.561, 16.5], [-15.049, 3.329, 16.53], [-12.964, 5.31, 16.5], [-17.406, 1.367, 16.616], [-15.145, 1.377, 18.598], [-12.965, 3.331, 18.555], [-10.792, 5.282, 18.593], [-12.964, -0.586, 18.571], [-10.782, 1.377, 18.6], [-8.651, 3.363, 18.586], [-10.794, -2.542, 18.588], [-8.653, -0.623, 18.591], [-6.483, 1.372, 18.63], [-12.958, 1.374, 20.684], [-10.798, 3.341, 20.684], [-15.119, -0.594, 20.684], [-10.798, -0.594, 20.684], [-8.637, 1.374, 20.684], [-12.958, -2.562, 20.684], [-15.119, 3.341, 20.684], [-12.958, 5.309, 20.684], [-17.28, 1.374, 20.684], [-15.119, 1.374, 22.734], [-12.958, 3.341, 22.734], [-10.798, 5.309, 22.734], [-12.958, -0.594, 22.734], [-10.798, 1.374, 22.734], [-8.637, 3.341, 22.734], [-10.798, -2.562, 22.734], [-8.637, -0.594, 22.734], [-6.477, 1.374, 22.734]]}, "structure_relaxed_by_DFT": {"cell_angstrom": [[-6.482, 5.904, 0.0], [-6.482, -5.904, 0.0], [0.0, 0.0, 41.1]], "elements": ["O", "O", "O", "O", "Ti", "Ti", "Ti", "Ti", "Ti", "Ti", "Ti", "Ti", "O", "O", "O", "O", "O", "O", "O", "O", "O", "O", "O", "O", "O", "O", "O", "O", "Ti", "Ti", "Ti", "Ti", "Ti", "Ti", "Ti", "Ti", "O", "O", "O", "O", "O", "O", "O", "O", "O", "O", "O", "O", "O", "O", "O", "O", "Ti", "Ti", "Ti", "Ti", "Ti", "Ti", "Ti", "Ti", "O", "O", "O", "O", "O", "O", "O", "O", "O", "O", "O", "O", "O", "O", "O", "O", "Ti", "Ti", "Ti", "Ti", "Ti", "Ti", "Ti", "Ti", "O", "O", "O", "O", "O", "O", "O", "O", "O", "O", "O", "O", "O", "O", "O", "O", "Ti", "Ti", "Ti", "Ti", "Ti", "Ti", "Ti", "Ti", "O", "O", "O", "O", "O", "O", "O", "O", "O", "O", "O", "O", "O", "O", "O", "O", "Ti", "Ti", "Ti", "Ti", "Ti", "Ti", "Ti", "Ti", "O", "O", "O", "O", "O", "O", "O", "O", "O", "O", "O", "O", "O", "O", "O", "O", "Ti", "Ti", "Ti", "Ti", "Ti", "Ti", "Ti", "Ti", "O", "O", "O", "O", "O", "O", "O", "O", "O", "O", "O", "O", "Au", "Au", "Au", "Au", "Au", "Au", "Au", "Au", "Au", "Au", "Au", "Au", "Au", "Au", "Au", "Au", "Au", "Au", "Au", "Au", "Au", "Au", "Au", "Au", "Au", "Au", "Au", "Au", "Au", "Au", "Au", "Au", "Au", "Au", "Au", "Au"], "positions_angstrom": [[-9.724, -2.96, 5.454], [-3.242, -0.009, 5.454], [-9.724, -0.009, 5.454], [-9.724, 2.943, 5.454], [-6.483, -2.959, 6.94], [-0.001, -0.007, 6.94], [-6.483, -0.007, 6.94], [-6.483, 2.944, 6.94], [-9.724, -1.489, 6.515], [-3.242, 1.463, 6.515], [-9.724, 1.463, 6.515], [-9.724, 4.415, 6.515], [-11.745, -1.483, 6.606], [-5.264, 1.469, 6.606], [-11.745, 1.469, 6.606], [-11.745, 4.421, 6.606], [-7.703, -1.483, 6.606], [-1.221, 1.469, 6.606], [-7.703, 1.469, 6.606], [-7.703, 4.421, 6.606], [-9.724, -2.956, 8.002], [-3.242, -0.004, 8.002], [-9.724, -0.004, 8.002], [-9.724, 2.948, 8.002], [-6.482, -2.952, 21.751], [-0.001, -0.008, 21.752], [-6.482, -0.001, 21.756], [-6.482, 2.946, 21.756], [-9.724, -2.956, 23.07], [-3.242, -0.004, 23.068], [-9.722, -0.004, 23.068], [-9.722, 2.948, 23.07], [-6.482, -1.473, 22.927], [-0.0, 1.471, 22.914], [-6.482, 1.473, 22.943], [-6.482, 4.417, 22.931], [-8.436, -1.48, 23.025], [-1.954, 1.472, 23.025], [-8.436, 1.472, 23.024], [-8.436, 4.425, 23.025], [-11.011, -1.479, 23.025], [-4.528, 1.472, 23.024], [-11.011, 1.472, 23.025], [-11.011, 4.424, 23.025], [-6.482, -2.956, 24.303], [-0.001, -0.003, 24.305], [-6.482, -0.002, 24.318], [-6.482, 2.947, 24.32], [-9.731, -2.957, 24.984], [-3.248, -0.003, 24.984], [-9.717, -0.003, 24.984], [-9.715, 2.946, 24.984], [-6.482, -2.954, 26.1], [-0.001, -0.007, 26.104], [-6.482, -0.001, 26.131], [-6.482, 2.946, 26.137], [-9.722, -1.48, 26.358], [-3.231, 1.469, 26.363], [-9.734, 1.469, 26.362], [-9.725, 4.423, 26.358], [-11.733, -1.48, 26.396], [-5.248, 1.471, 26.414], [-11.737, 1.472, 26.385], [-11.734, 4.424, 26.392], [-7.713, -1.48, 26.392], [-1.227, 1.472, 26.385], [-7.717, 1.471, 26.414], [-7.714, 4.424, 26.396], [-9.679, -2.956, 27.512], [-3.207, -0.005, 27.516], [-9.757, -0.005, 27.516], [-9.767, 2.948, 27.512], [-3.242, -2.955, 18.501], [3.24, -0.003, 18.501], [-3.241, -0.003, 18.501], [-3.241, 2.948, 18.501], [-6.483, -2.956, 19.709], [-0.001, -0.006, 19.71], [-6.483, -0.004, 19.715], [-6.483, 2.946, 19.716], [-3.242, -1.495, 19.773], [3.239, 1.458, 19.773], [-3.241, 1.458, 19.773], [-3.242, 4.409, 19.773], [-5.225, -1.48, 19.778], [1.256, 1.472, 19.778], [-5.225, 1.472, 19.778], [-5.225, 4.423, 19.778], [-7.74, -1.48, 19.778], [-1.258, 1.472, 19.778], [-7.74, 1.472, 19.778], [-7.74, 4.423, 19.778], [-3.242, -2.955, 21.049], [3.24, -0.003, 21.05], [-3.242, -0.003, 21.05], [-3.242, 2.948, 21.049], [-0.001, -2.956, 15.254], [6.481, -0.004, 15.254], [-0.001, -0.004, 15.254], [-0.001, 2.948, 15.254], [-3.242, -2.956, 16.471], [3.24, -0.004, 16.472], [-3.242, -0.004, 16.472], [-3.242, 2.948, 16.471], [-0.001, -1.481, 16.527], [6.481, 1.472, 16.529], [-0.001, 1.471, 16.524], [-0.001, 4.425, 16.526], [-1.963, -1.479, 16.521], [4.519, 1.473, 16.522], [-1.963, 1.473, 16.521], [-1.963, 4.424, 16.521], [-4.521, -1.479, 16.522], [1.961, 1.473, 16.521], [-4.521, 1.473, 16.522], [-4.521, 4.424, 16.522], [-0.001, -2.955, 17.794], [6.481, -0.004, 17.793], [-0.001, -0.004, 17.792], [-0.001, 2.948, 17.792], [3.24, -2.957, 11.995], [9.722, -0.006, 11.994], [3.24, -0.006, 11.994], [3.24, 2.946, 11.995], [-0.001, -2.957, 13.341], [6.481, -0.005, 13.341], [-0.001, -0.005, 13.34], [-0.001, 2.947, 13.34], [3.24, -1.49, 13.197], [9.722, 1.462, 13.197], [3.24, 1.462, 13.197], [3.24, 4.414, 13.197], [1.256, -1.481, 13.265], [7.738, 1.471, 13.265], [1.256, 1.471, 13.265], [1.256, 4.423, 13.265], [-1.259, -1.481, 13.265], [5.223, 1.471, 13.265], [-1.259, 1.471, 13.265], [-1.259, 4.423, 13.265], [3.24, -2.955, 14.546], [9.722, -0.003, 14.546], [3.24, -0.003, 14.546], [3.24, 2.949, 14.546], [6.48, -2.958, 8.734], [12.962, -0.006, 8.734], [6.48, -0.006, 8.734], [6.48, 2.946, 8.734], [3.238, -2.958, 9.832], [9.72, -0.006, 9.832], [3.238, -0.006, 9.832], [3.238, 2.946, 9.832], [6.479, -1.481, 10.121], [12.961, 1.47, 10.121], [6.479, 1.47, 10.121], [6.479, 4.422, 10.121], [4.528, -1.481, 9.99], [11.009, 1.471, 9.99], [4.528, 1.471, 9.99], [4.528, 4.423, 9.99], [1.952, -1.481, 9.99], [8.434, 1.471, 9.99], [1.952, 1.471, 9.99], [1.952, 4.423, 9.99], [6.48, -2.957, 11.29], [12.962, -0.005, 11.29], [6.48, -0.005, 11.29], [6.48, 2.947, 11.29], [-12.964, 1.372, 29.448], [-10.912, 3.322, 29.531], [-15.005, -0.577, 29.534], [-10.922, -0.577, 29.534], [-8.474, 1.364, 29.573], [-12.964, -2.556, 29.434], [-15.016, 3.322, 29.53], [-12.964, 5.293, 29.438], [-17.453, 1.364, 29.574], [-15.165, 1.373, 31.526], [-12.964, 3.33, 31.517], [-10.782, 5.286, 31.512], [-12.964, -0.589, 31.524], [-10.763, 1.373, 31.526], [-8.659, 3.354, 31.506], [-10.786, -2.55, 31.506], [-8.664, -0.618, 31.512], [-6.482, 1.368, 31.566], [-12.964, 1.369, 33.554], [-10.803, 3.337, 33.554], [-15.124, -0.599, 33.554], [-10.803, -0.599, 33.554], [-8.642, 1.369, 33.554], [-12.964, -2.567, 33.554], [-15.124, 3.337, 33.554], [-12.964, 5.305, 33.554], [-17.285, 1.369, 33.554], [-15.124, 1.369, 35.604], [-12.964, 3.337, 35.604], [-10.803, 5.305, 35.604], [-12.964, -0.599, 35.604], [-10.803, 1.369, 35.604], [-8.642, 3.337, 35.604], [-10.803, -2.567, 35.604], [-8.642, -0.599, 35.604], [-6.482, 1.369, 35.604]]}, "notes_on_the_results": {"warnings": ["The energies of rutile's (110) slabs swing between odd and even numbers of layers. The work to part is 0.59 J/m² on six layers and 0.64 on seven, and thicker slabs weren't tried under this film."], "why_null": "work_to_part_before_sides_relax_J_per_m2, work_to_part_by_PET_MAD_J_per_m2 and given_back_as_sides_relax_J_per_m2 weren't calculated for the slabs that give the work to part. Values of electron_barrier_with_HSE06_edges_eV and barrier_range_over_the_middle_atoms_eV that aren't known to be sound are left out."}, "run_times": ["search of a film's placings with PET-MAD (108 atoms): 55 s on 16 vCPUs (AMD EPYC).", "r²SCAN+rVV10 relaxation of a slab, 5 runs (36 to 108 atoms): 52 to 223 s each on 16 vCPUs (AMD EPYC, Intel Xeon).", "r²SCAN+rVV10 relaxation of a joined cell (180 atoms): 363 s on 16 vCPUs (AMD EPYC).", "r²SCAN+rVV10 relaxation of a bare slab, 4 runs (144 to 168 atoms): 61 to 682 s each on 16 vCPUs (AMD EPYC, Intel Xeon).", "r²SCAN+rVV10 relaxation of a bare film in the DFT code, 4 runs (36 atoms): 39 to 118 s each on 16 vCPUs (AMD EPYC, Intel Xeon).", "r²SCAN+rVV10 relaxation of a joined cell (204 atoms): 953 s on 32 vCPUs (Intel Xeon)."]}